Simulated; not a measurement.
{"material": "amorphous Si₅₉Al₄₁ oxynitride with 38% N", "family": "silicate glasses and oxynitrides", "design": {"base": "Si", "second": "Al", "second_percent": 41, "third": null, "third_percent": 0, "fourth": null, "fourth_percent": 0, "nitrogen": 38}, "nominal_atomic_percent": {"Al": 16.35, "N": 22.85, "O": 37.28, "Si": 23.52}, "method": "One cell of this glass, which learned potentials quenched from the melt and DFT then relaxed. One cell's values scatter about the glass's. Springs kept the hot anions from pairing. So fast a quench leaves more disorder than a real glass has, and the composition may really crystallise or unmix. VASP then calculated the cells in r²SCAN+rVV10 at one k-point, without spin. A cell counts as relaxed if no force is over 0.15 eV/Å. A learned potential proposes how the ions follow a strain or a field, and directions in which it slides are pinned. That can leave one cell's modulus a fifth too high. The moduli are Voigt's averages, an upper bound. Neighbours are counted within 1.32 times the cation's usual distance to its three nearest anions, and their means are over the cations. The mean bond length averages each kind of bond's median. The formation energy is from the elements' crystals and molecules, whose runs had their own cutoff and k-meshes, with no correction. The electrons' responses are plain r²SCAN's. The spectrum is of independent electrons on a finer mesh, with the empty bands raised by HSE06's shift. Tauc's line is fitted where α is 30,000 to 200,000 per cm, and no gap is given where it ends well below the cells' lowest transitions. The index is at 633 nm, from ε∞ in a finite field, with that spectrum's dispersion.", "check_against_measurements": {"summary": "Against measurements on dense films and bulk glasses of oxides and oxynitrides, this method's mean error, and its root-mean-square error in a change, were: density 1% low and 5% (45 cases); Young's modulus 18% low and 21% (29 cases); index 1% high and 3% (34 cases); dielectric constant κ 3% low and 37% (76 cases); Tauc gap 13% low and 23% (31 cases, and 1 with no value). Over amorphous materials of all sorts, they were 1% high and 2% for 50 bond lengths, and 1% high and 13% for 53 coordination numbers. No formation energy or thermal conductivity was compared.", "properties": {"density": {"bar": "met", "least_change_taken_as_resolved": "12%"}, "Young's modulus": {"bar": "missed, with an error in a change of 21% (23% among films), against a bar of 11% and 64% for predicting no change", "least_change_taken_as_resolved": "26%"}, "refractive index": {"bar": "missed, with an error in a change of 4.1% among films, against a bar of 3.5% and 19% for predicting no change", "least_change_taken_as_resolved": "7%"}, "dielectric constant κ": {"bar": "missed, with an error in a change of 37% (45% among films), against a bar of 15% and 90% for predicting no change", "least_change_taken_as_resolved": "45%"}, "Tauc gap": {"bar": "missed, with an error in a change of 23%, against a bar of 9% and 39% for predicting no change", "least_change_taken_as_resolved": "26%"}, "mean bond length": {"bar": "missed, with an error in a change of 2.7% among films, against a bar of 2% and 22% for predicting no change", "least_change_taken_as_resolved": "4%"}, "mean coordination number": {"bar": "missed, with an error in a change of 13% (15% among films), against a bar of 10% and 69% for predicting no change", "least_change_taken_as_resolved": "17%"}}}, "atoms_in_the_cell": {"Al": 16, "N": 22, "O": 37, "Si": 23}, "density_g_per_cm3": 2.993, "youngs_modulus_gpa": 186.019, "mean_coordination": 4.282, "mean_bond_length_angstrom": 1.763, "formation_energy_ev_per_atom": -2.295, "bulk_modulus_gpa": 135.027, "shear_modulus_gpa": 73.213, "failures": [], "structure_from_the_learned_potential": {"cubic_cell_side_angstrom": 10.317, "positions_angstrom": {"Al": [[6.56, 4.066, 4.481], [2.421, 6.834, 8.902], [5.394, 6.588, 2.838], [1.923, 8.982, 6.513], [7.5, 6.422, 0.137], [4.458, 8.107, 6.926], [8.445, 10.061, 4.07], [9.397, 0.453, 7.072], [3.338, 7.902, 4.109], [1.708, 3.207, 6.097], [6.776, 5.595, 7.681], [4.834, 2.769, 9.715], [3.471, 8.436, 0.929], [10.019, 1.643, 4.557], [0.222, 8.796, 4.498], [0.487, 4.692, 8.067]], "N": [[2.706, 4.124, 3.121], [4.778, 8.01, 5.134], [4.367, 1.189, 0.122], [2.159, 2.558, 1.35], [6.773, 3.943, 6.521], [6.736, 10.031, 4.597], [4.017, 0.678, 4.195], [9.251, 1.444, 8.786], [5.186, 5.197, 3.983], [9.845, 10.306, 5.3], [9.327, 5.856, 0.165], [8.411, 4.35, 4.631], [4.461, 3.29, 8.02], [4.319, 4.154, 0.51], [5.35, 1.555, 6.115], [6.41, 2.429, 3.596], [9.224, 8.601, 3.316], [1.413, 0.838, 9.809], [2.723, 10.012, 1.756], [8.011, 7.054, 8.517], [10.229, 3.93, 2.289], [2.038, 9.152, 4.402]], "O": [[0.641, 7.656, 5.869], [5.979, 6.152, 1.245], [10.003, 8.632, 9.711], [0.992, 2.918, 7.732], [7.306, 7.686, 6.006], [7.829, 7.92, 1.004], [3.356, 4.167, 5.832], [8.422, 5.974, 2.619], [6.405, 0.459, 1.959], [9.075, 4.566, 7.493], [8.13, 9.705, 7.491], [0.707, 3.142, 4.588], [3.541, 9.822, 6.777], [2.206, 8.494, 9.809], [6.302, 5.339, 9.406], [1.011, 4.966, 6.319], [3.824, 7.42, 2.472], [0.618, 6.473, 8.563], [9.035, 2.186, 6.099], [6.935, 0.178, 9.843], [2.805, 7.617, 7.344], [2.4, 1.64, 6.092], [5.788, 8.458, 7.954], [5.085, 8.908, 0.572], [3.862, 6.745, 10.045], [0.79, 9.746, 7.677], [0.254, 3.652, 9.792], [4.98, 5.924, 7.224], [8.755, 1.297, 3.159], [6.592, 2.405, 8.791], [1.284, 1.288, 3.388], [6.72, 7.642, 3.384], [2.607, 5.13, 8.282], [7.793, 2.311, 0.819], [1.745, 5.223, 0.798], [2.66, 6.305, 4.724], [0.224, 5.995, 3.999]], "Si": [[7.357, 1.744, 2.324], [0.138, 4.724, 0.761], [3.772, 0.874, 5.915], [5.644, 0.064, 0.529], [3.887, 4.71, 7.391], [4.977, 5.614, 0.067], [2.573, 0.159, 3.381], [1.086, 6.202, 5.313], [0.442, 2.122, 9.119], [5.708, 1.08, 4.428], [1.354, 2.979, 2.922], [3.593, 4.884, 4.317], [8.495, 3.742, 6.221], [2.873, 4.092, 1.364], [9.403, 4.965, 3.43], [7.344, 8.356, 7.565], [5.845, 2.688, 7.257], [9.594, 7.088, 9.312], [0.992, 9.543, 9.322], [8.216, 7.599, 2.51], [6.348, 8.41, 4.849], [2.712, 1.067, 0.7], [7.794, 1.526, 9.634]]}}, "structure_relaxed_by_dft": {"cubic_cell_side_angstrom": 10.315, "positions_angstrom": {"Al": [[6.561, 4.065, 4.484], [2.419, 6.837, 8.904], [5.39, 6.587, 2.849], [1.918, 8.983, 6.516], [7.5, 6.411, 0.15], [4.453, 8.107, 6.928], [8.451, 10.061, 4.067], [9.403, 0.454, 7.066], [3.335, 7.897, 4.106], [1.696, 3.205, 6.091], [6.777, 5.606, 7.675], [4.839, 2.765, 9.712], [3.471, 8.423, 0.927], [10.021, 1.644, 4.558], [0.222, 8.791, 4.489], [0.51, 4.696, 8.074]], "N": [[2.71, 4.116, 3.121], [4.776, 8.007, 5.131], [4.368, 1.179, 0.107], [2.161, 2.549, 1.351], [6.778, 3.949, 6.525], [6.738, 10.037, 4.591], [4.018, 0.684, 4.19], [9.254, 1.44, 8.787], [5.184, 5.193, 3.995], [9.852, 10.3, 5.295], [9.321, 5.844, 0.152], [8.413, 4.36, 4.642], [4.468, 3.301, 8.021], [4.32, 4.147, 0.507], [5.347, 1.565, 6.11], [6.414, 2.436, 3.586], [9.219, 8.6, 3.31], [1.409, 0.833, 9.811], [2.721, 10.004, 1.753], [8.015, 7.055, 8.502], [10.217, 3.925, 2.285], [2.038, 9.151, 4.399]], "O": [[0.634, 7.659, 5.871], [5.975, 6.137, 1.261], [9.994, 8.63, 9.71], [1.007, 2.914, 7.735], [7.305, 7.687, 6.007], [7.814, 7.915, 1.001], [3.344, 4.166, 5.835], [8.411, 5.97, 2.62], [6.408, 0.459, 1.952], [9.093, 4.556, 7.507], [8.118, 9.722, 7.477], [0.698, 3.15, 4.58], [3.536, 9.82, 6.776], [2.201, 8.491, 9.807], [6.304, 5.356, 9.406], [1.006, 4.967, 6.317], [3.814, 7.406, 2.473], [0.622, 6.474, 8.569], [9.047, 2.187, 6.104], [6.943, 0.172, 9.838], [2.801, 7.616, 7.343], [2.392, 1.639, 6.078], [5.783, 8.469, 7.951], [5.088, 8.899, 0.583], [3.858, 6.743, 10.048], [0.784, 9.748, 7.673], [0.265, 3.653, 9.792], [4.972, 5.93, 7.227], [8.761, 1.301, 3.162], [6.59, 2.399, 8.792], [1.291, 1.29, 3.394], [6.712, 7.647, 3.383], [2.591, 5.126, 8.283], [7.797, 2.313, 0.817], [1.745, 5.221, 0.8], [2.659, 6.306, 4.73], [0.235, 5.985, 3.99]], "Si": [[7.36, 1.744, 2.323], [0.135, 4.724, 0.763], [3.771, 0.877, 5.914], [5.646, 0.059, 0.523], [3.879, 4.713, 7.391], [4.976, 5.612, 0.074], [2.575, 0.16, 3.376], [1.082, 6.204, 5.313], [0.446, 2.121, 9.118], [5.708, 1.087, 4.42], [1.35, 2.977, 2.917], [3.59, 4.881, 4.319], [8.506, 3.747, 6.229], [2.875, 4.086, 1.366], [9.401, 4.959, 3.431], [7.344, 8.363, 7.569], [5.846, 2.693, 7.259], [9.584, 7.085, 9.305], [0.986, 9.542, 9.323], [8.204, 7.599, 2.509], [6.344, 8.418, 4.852], [2.716, 1.058, 0.695], [7.798, 1.525, 9.627]]}}, "run_times": ["melt and quench on the learned potential PET-MAD-S 1.6 (with VASP's single points, to correct its pressure), 6 runs (98 to 103 atoms): 3,470 to 6,660 s each on 4 vCPUs (AMD EPYC, Intel Xeon).", "r²SCAN+rVV10 relaxation in VASP, 6 runs (98 to 103 atoms): 245 to 435 s each on 16 vCPUs (AMD EPYC, Intel Xeon).", "r²SCAN response to a field in VASP, 4 runs (98 to 103 atoms): 408 to 791 s each on 16 vCPUs (AMD EPYC, Intel Xeon).", "r²SCAN+rVV10 force constants in VASP, 4 runs (98 to 103 atoms): 417 to 1,457 s each on 16 vCPUs (AMD EPYC).", "r²SCAN+rVV10 elastic constants in VASP, 6 runs (98 to 103 atoms): 491 to 799 s each on 16 vCPUs (AMD EPYC, Intel Xeon).", "HSE06 levels in VASP, 4 runs (98 to 103 atoms): 89 to 153 s each on 16 vCPUs (AMD EPYC, Intel Xeon).", "r²SCAN optical spectrum in VASP, 4 runs (98 to 103 atoms): 391 to 631 s each on 16 vCPUs (AMD EPYC, Intel Xeon)."]}